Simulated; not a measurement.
{"formula": "ErV2Ga4", "space_group": "I4/mmm", "property": "magnetic moments under pressure", "method": {"name": "r²SCAN, from cells of slightly less and more volume with the shape and atoms relaxed, at 0 K", "program": "our DFT code", "known_error": "In our tests of r²SCAN on three strongly magnetic metals, the net moment's fall with pressure was within 12% of the measured one in two of them, but three times too small in YFe₂, and in 29 crystals whose d ln m/d ln V was 1 or more, another meta-GGA found no magnetic order in half, and typically differed by a factor of two in the rest; none of those tests used our PAW files with 4f in the core."}, "notes": ["The remaining notes are on the crystal's structure and ground state.", "Er is calculated as trivalent, with its 4f electrons held in the core, so their moment and levels are left out. Its PAW file is pslibrary's, regenerated with an added f projector that was set by agreement with VASP."], "caution": "The crystal's structure or ground state is in some doubt; see the notes after the results.", "values": {"log_moment_slope_with_log_volume": 2.21, "hydrostatic_bulk_modulus_GPa": 103}, "structure": {"cell": {"a": 6.576, "c": 5.287}, "sites": [["Er", "2a", 0, 0, 0], ["V", "4d", 0, 0.5, 0.25], ["Ga", "8h", 0.3038, 0.3038, 0]], "relaxed_in": "r²SCAN", "starting_structure": "a measured one from the Crystallography Open Database"}, "ground_state": {"method": "r²SCAN", "program": "our DFT code", "energy_above_hull_meV_per_atom": 0, "magnetic_order_without_4f_moments": "antiferromagnetic"}, "notes_on_the_results": {"notes": ["With 2% less and more volume (steps of 0.02 in ln V), and the shape and atoms relaxed, in the same magnetic order, the pressure changes by +2.16 and −1.96 GPa, which is a bulk modulus of 103 GPa. Each 1% of volume changes a by 0.29% and c by 0.41%.", "The integral of the spin density's size, which is 0.65 μB per atom, changes by −4.50% when squeezed and by +4.33% when stretched, so d ln m/d ln V is 2.21.", "The remaining notes are on the crystal's structure and ground state.", "Only some starts reach its moments, and DFT often gives such a metal moments that the real one lacks, so this one's may not be real."]}, "run_times": {"this_property": ["Our DFT code, r²SCAN relaxation in a fixed cell, 5 runs (14 atoms, 384 k-points, spin-polarised): from 22 s (1 step) to 44 s (3 steps) on 16 vCPUs (AMD EPYC), summing to 2.4 min."]}}